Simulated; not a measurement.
{"formula": "Sr4SbAsO", "space_group": "I4mm", "property": "point defect", "of": {"defect": "Te on Sb's site"}, "method": {"name": "HSE06 supercell at one k-point, with the atoms held where r²SCAN+rVV10 left them after a search in PBEsol, and corrected for its size", "program": "VASP 6.6.1, with our DFT code for the band gap and the permittivities, and pydefect 0.10.1 for the correction"}, "notes": ["Charges from +1 to −1 were calculated, in a supercell of 56 atoms whose images lie 9.7 Å apart. There, at one mean-value k-point, away from Γ, VASP relaxed ten defect structures with PBEsol, and then, with r²SCAN+rVV10, the best at each charge that the defect held. A relaxation stops, often at its first step in the second functional, once it is predicted to gain under 4 meV more in the first or 8 meV in the second, and that gain is counted. One that runs out of steps may have up to 50 meV left. The size correction (after Kumagai and Oba) uses a static permittivity of 14 to 21 by axis.", "Only the nearest neighbours are listed, so longer bonds may be left out.", "A shallow level's depth isn't the hybrid's own, since the model takes its mass and permittivity from the study in r²SCAN.", "The remaining notes are on the crystal's structure and ground state.", "The gap in r²SCAN+rVV10 is typically 20 to 30% too narrow, by our tests.", "With spin–orbit coupling a gap in r²SCAN+rVV10 is usually too narrow, so it needn't be nearer the real one than the gap without."], "caution": "Some of these results are doubtful; see the notes after them.", "values": {"host_band_gap_eV": 1.74, "stable_charges": [1, 0], "transition_levels": [{"charges": "+1/0", "above_valence_band_eV": 1.73, "below_conduction_band_eV": 0.01, "kind": "shallow donor"}]}, "structure": {"cell": {"a": 4.871, "c": 17.063}, "sites": [["Sr", "2a", 0, 0, 0], ["Sr", "2a", 0, 0, 0.3498], ["Sr", "4b", 0, 0.5, 0.1608], ["Sb", "2a", 0, 0, 0.8039], ["As", "2a", 0, 0, 0.5317], ["O", "2a", 0, 0, 0.1465]], "relaxed_in": "r²SCAN+rVV10", "starting_structure": "a calculated one, made by putting other elements into a structure from the Materials Project or the Crystallography Open Database and relaxing it with the learned potential PET-OMat"}, "ground_state": {"method": "r²SCAN+rVV10", "program": "our DFT code", "energy_above_hull_meV_per_atom": 0, "magnetic_order": "none"}, "notes_on_the_results": {"notes": ["VASP then ran HSE06 on two of the defect's structures and on the perfect cell, with the atoms held. Those are the states that were stable in r²SCAN or might become so, and the hybrid hasn't tested any other charge. The valence-band top is the perfect cell's highest level, moved by r²SCAN's step from its k-point to the true top, and the gap of 1.7 eV is HSE06's by our DFT code. These values leave out spin–orbit coupling, which narrows the ground state's gap by 0.13 eV.", "As the Fermi level rises through the gap, the defect's charge goes from +1 to 0. (+1/0) is shallow: no deeper state of its electron was found, and a hydrogen-like model with a calculated band mass of 0.28 free-electron masses binds it by roughly 0.011 eV. No negative state was found to be stable in the gap.", "Counting from the valence-band top, the study from r²SCAN+rVV10's energies, in the same gap, has (+1/0) shallow, about 0.011 eV from the conduction-band bottom by a hydrogen-like model.", "At a charge of +1, it has 9 Sr at 3.38 to 3.60 Å, where Sb had 9 Sr at 3.35 to 3.53 Å.", "At a charge of −1 the extra electrons spread widely from each of the search's usual starting structures that settled in PBEsol, whose conduction band lies too low. So four distorted starting structures were relaxed again at a k-point where that band lies 0.29 eV higher. None gave a settled structure with those electrons localised in the gap. A DX centre isn't ruled out."], "on_the_method": {"known_error": "Twenty donors' levels were 0.13 eV from measured ones on average, but the eight deeper than 0.1 eV were 0.3 off and the worst 1.2."}}, "run_times": {"this_property": ["Our DFT code, r²SCAN single point, 2 runs (7 atoms): 9 s (75 k-points) and 14 s (243 k-points) on 4 vCPUs (AMD EPYC).", "Our DFT code, r²SCAN single point with band energies, 6 runs (7 atoms, 75 k-points): from 7 s (bands at 6 k-points) to 19 s (bands at 50 k-points) on 4 vCPUs (AMD EPYC), summing to 62 s.", "Our DFT code, HSE06 single point (7 atoms, 72 k-points): 33 s on 16 vCPUs (AMD EPYC).", "Our DFT code, r²SCAN single point with band energies (7 atoms, 147 k-points, bands at 4 k-points): 13 s on 4 vCPUs (Intel Xeon).", "Our DFT code, r²SCAN DFPT Γ-point phonons, permittivity and Born charges with their ground state (7 atoms, 72 k-points, 576-point k-mesh for the density and further k-points of its own for the field's response): 1.9 min on 16 vCPUs (Intel Xeon).", "pydefect, finite-size charge corrections, 11 runs: 2 to 3 s each on 4 vCPUs, summing to 25 s.", "Its runs, timed or not, include those on the perfect crystal, and the semilocal search for the defect's structures."]}}